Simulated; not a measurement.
{"formula": "MnSbO", "space_group": "P4/nmm", "property": "relaxed structure and formation energy", "method": {"name": "r²SCAN+rVV10", "program": "dft", "known_error": "On layered crystals in our tests, it missed measured formation enthalpies by 0.08 eV per atom and volumes by 1.9% on average. Its competing phases and elements may have used any of our builds. Put on one zero, their energies agreed within 0.13 meV per atom in nine of ten, but about one magnetic run in fifty ended in another state."}, "notes": ["A learned potential took the relaxation's first steps, and DFT finished it. No distortion of lower symmetry was looked for, except any that an order of spins or orbitals brings, so the crystal may be unstable against one.", "The values with spin–orbit coupling rest on a further run, with no atom moved and the spins started along c. All the others leave it out.", "The hull is built from a list of measured and predicted phases of these elements, in the same method. Most of those were relaxed by a learned potential and then loosely by DFT, which in a few left the potential's cell as it was.", "In our tests the cohesive energies of 22 transition metals missed by 0.4 eV per atom on average, and a compound carries its elements' errors in proportion.", "The states at the Fermi level are averaged over about 0.1 eV.", "Without a U, r²SCAN+rVV10 can turn an insulating oxide or halide with moments into a metal.", "r²SCAN+rVV10 can give a metal moments that are too large, or that the real one lacks, and can choose the wrong order.", "r²SCAN's large moments on Mn made several metals' volumes over 5% too large in our tests."], "caution": "Some of these results are doubtful; see the notes after them.", "structure": {"origin_choice": 2, "cell": {"a": 3.969, "c": 7.384}, "sites": [["Mn", "2c", 0.25, 0.25, 0.0497], ["Sb", "2c", 0.25, 0.25, 0.4343], ["O", "2a", 0.75, 0.25, 0]], "relaxed_in": "r²SCAN+rVV10", "before_relaxation": {"source": "a calculated one, made by putting other elements into a structure from the Materials Project or the Crystallography Open Database and relaxing it with the learned potential PET-OMat", "space_group": "Pmn2_1", "cell": {"a": 3.271, "b": 6.068, "c": 5.545}, "sites": [["Mn", "2a", 0, 0.1147, 0], ["Sb", "2a", 0, 0.3929, 0.4207], ["O", "2a", 0, 0.0697, 0.6285]]}}, "values": {"formation_energy_eV_per_atom": -1.148, "energy_above_hull_meV_per_atom": 142, "cohesive_energy_eV_per_atom": 4.18, "band_gap_eV": 0.0, "states_at_fermi_level_per_eV_per_atom": 0.26, "unenhanced_sommerfeld_coefficient_mJ_per_K2_per_mol_of_atoms": 0.61, "density_g_per_cm3": 5.5, "volume_Å3_per_atom": 19.39, "magnetic_order": "antiferromagnetic", "kind_of_order_is_decided_in_this_method": true, "net_moment_μB_per_formula_unit": 0.0, "formation_energy_with_spin_orbit_eV_per_atom": -1.149, "band_gap_with_spin_orbit_eV": 0.0, "states_at_fermi_level_with_spin_orbit_per_eV_per_atom": 0.27, "dimensions_of_bonding": 3, "is_polar": false, "nearest_neighbours_Å": {"Mn–O": 2.02, "Mn–Sb": 2.84}, "neighbours": {"Mn": "4 O at 2.02 Å, 1 Sb at 2.84 Å and 4 Mn at 2.90 Å", "Sb": "1 Mn at 2.84 Å and 4 Sb at 2.97 Å", "O": "4 Mn at 2.02 Å"}, "lowest_mixture_of_other_formulas": [{"formula": "MnO", "space_group": "I-4m2", "share_of_atoms": 0.667, "formation_energy_eV_per_atom": -1.934, "structure_is_from": "our own calculations"}, {"formula": "Sb", "share_of_atoms": 0.333}], "energy_above_that_mixture_meV_per_atom": 142}, "notes_on_the_results": {"notes": ["The crystal's relaxation moved far from the starting structure.", "The crystal's relaxation began in space group Pmn2_1 with 6 atoms in the primitive cell, and ended within 0.03 Å of the higher symmetry of space group P4/nmm.", "Through its 4 O, Mn shares edges with 4 Mn, and corners with 4 Mn (Mn–O–Mn 159°). That count leaves out Sb.", "The crystal's strongest bonds, judged by their lengths, formed layers before its relaxation, and now form a three-dimensional network. A bond that joins them, Sb–Sb, has shortened from 3.47 to 2.97 Å.", "The formation energy is relative to antiferromagnetic δ-Mn (lower in r²SCAN+rVV10 than its usual form), rhombohedral Sb and O₂ molecules.", "The MnO in the mixture lies 16 meV per atom below its usual form, which is in space group Fm-3m (COD 9006658).", "Another structure of this formula, one from Alexandria in space group P4/mmm, lies 26 meV per atom above the crystal.", "Its electrons could fill whole bands, but these overlap the next by at least 1.44 eV."]}, "run_times": {"relaxation_and_ground_state": ["r²SCAN+rVV10 single point, 7 runs (6 atoms, spin-polarised): from 10 s (90 k-points) to 26 s (432 k-points, light settings) on 4 vCPUs (AMD EPYC), summing to 2.2 min.", "r²SCAN+rVV10 single point, 28 runs (spin-polarised): from 6 s (12 atoms, 192 k-points, light settings) to 56 s (24 atoms, 256 k-points) on 16 vCPUs (AMD EPYC), summing to 6.9 min.", "r²SCAN+rVV10 relaxation, 21 runs (spin-polarised): from 13 s (6 atoms, 392 k-points, 6 steps) to 5.3 min (24 atoms, 90 k-points, 21 steps) on 16 vCPUs, summing to 25 min.", "r²SCAN+rVV10 single point with band energies (12 atoms, 420 k-points, bands at 190 k-points, spin-polarised): 34 s on 16 vCPUs (AMD EPYC).", "r²SCAN+rVV10 single point with density of states (12 atoms, 96 k-points, 768-point k-mesh for the density of states, spin-polarised): 24 s on 16 vCPUs (AMD EPYC).", "r²SCAN+rVV10+SOC single point with density of states (12 atoms, 96 k-points, 768-point k-mesh for the density of states): 3.4 min on 16 vCPUs (AMD EPYC).", "Together these used 9.7 vCPU-hours."]}}